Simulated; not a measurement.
{"formula": "MgBe2F6", "space_group": "C2/c", "property": "refractive index and optical absorption", "method": {"name": "r²SCAN by independent particles, moved to HSE06's gap, without excitons, local fields, phonons or spin–orbit coupling", "program": "dft", "known_error": "In our tests on 54 crystals with direct gaps over 1.2 eV, it missed the refractive index measured below the gap by 3% on average, while Abbe numbers were about a quarter too high, and absorption near the edge was often only half the measured."}, "notes": ["The onsets rest on HSE06's gap, which is too narrow in such halides, and leave out excitons, which lower a real edge and so take back part of that error. In our tests on five, that gap lay from 1.5 eV under the measured edge of absorption to 0.3 above it.", "The remaining notes are on the crystal's structure and ground state.", "The gap of a halide in r²SCAN is typically 25 to 35% too narrow, by our tests."], "values": {"refractive_index_at_long_wavelengths": 1.34, "electronic_permittivity": 1.8, "refractive_index_at_589_nm": 1.34, "birefringence_at_long_wavelengths": 0.003, "birefringence_at_589_nm": 0.003, "abbe_number": 150, "onset_of_direct_absorption_at_1_per_μm_eV": 10.59, "onset_above_band_gap_eV": 0.26, "onset_of_direct_absorption_at_10_per_μm_eV": 11.18, "direct_absorption_at_589_nm_per_μm": 0, "efficiency_of_an_ideal_solar_cell_0.5_μm_thick_by_direct_absorption_percent": 0.0}, "structure": {"cell": {"a": 9.374, "b": 8.615, "c": 5.141, "beta": 109.32}, "sites": [["Mg", "4e", 0, 0.1052, 0.25], ["Be", "8f", 0.1987, 0.416, 0.2363], ["F", "8f", 0.1211, 0.0698, 0.6479], ["F", "8f", 0.145, 0.2489, 0.2015], ["F", "8f", 0.1447, 0.4965, 0.4582]], "relaxed_in": "r²SCAN", "starting_structure": "a calculated one from the Alexandria database"}, "ground_state": {"method": "r²SCAN", "program": "dft", "energy_above_hull_meV_per_atom": 12, "magnetic_order": "none"}, "notes_on_the_results": {"notes": ["Every transition is moved up by 1.44 eV, which makes the least direct gap 10.36 eV, as in HSE06. That is also its band gap, to within 0.02 eV.", "The transition across r²SCAN's least direct gap, at Γ, is weak: its Kane energy 2|p|²/m is 0.71 eV, as a mean over polarisations. That is summed over the 2 transitions within about 0.03 eV of the lowest. The first transition at that point whose mean Kane energy is 1 eV or more lies 0.36 eV higher.", "Some polarisation reaches 1 per μm at 10.39 eV, and at 10.70 eV all of them do, a spread of 0.31 eV. The first polarisation lies at 10° from c and the last at 5° from a, 85° apart."]}, "run_times": {"this_property": ["HSE06 single point with band energies (18 atoms, 30 k-points, bands at 4 k-points): 20 s on 16 vCPUs (Intel Xeon).", "r²SCAN single point with independent-particle optics (18 atoms, 90 k-points, 115 bands, k·p interpolation between the k-points): 26 s on 4 vCPUs (AMD EPYC).", "r²SCAN single point with independent-particle optics (18 atoms, 90 k-points, 1 k-point for the optics, 41 empty bands): 10 s on 4 vCPUs (AMD EPYC).", "Together these used 7.7 vCPU-minutes."]}}